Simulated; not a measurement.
{"material": "In on O-terminated diamond(001)", "family": "contacts to diamond", "design": {"semiconductor": "diamond", "face": "(001)", "contact": "In", "termination": "O"}, "name": "In on O-terminated diamond(001)", "semiconductor": "diamond", "semiconductor_face": "(001)", "contact": "In", "contact_structure": "body-centred tetragonal", "contact_space_group": "I4/mmm", "spin": "none, so any magnetic order is left out", "terminating_element": "O", "segregated_element": null, "method": "Periodic cells of alternating semiconductor and contact, each with two interfaces and its own orientation of the contact, which takes the strain. The learned potential PET-MAD chose each cell's endings and arrangement. Our DFT code then relaxed all but the semiconductor's middle in r²SCAN (PAW, 480 eV). A barrier joins r²SCAN's Fermi level to the bulk's HSE06 band edges through the electrostatic potential in that middle, with spin–orbit coupling in the valence edge. It and the interface energy are means of the cell's two interfaces. The interface energy is against the bulk semiconductor and the strained contact, whose strain energy is the learned potential's, at the chemical potentials given, which are in the middle of any range that is left free, and against the pure element for any added atoms. That with no reservoir has each cell at the potentials that favour it least, of those that the two crystals allow. A relaxation has settled once its forces are under 0.12 eV/Å and the next step promises under 0.03 eV, or once they are under 0.35 eV/Å and two steps have gained under 0.03 eV.", "check_against_measurements": {"summary": "This method failed its comparison with measurements on such contacts. Against published hole barriers of 38 contacts on bare or terminated diamond, it was 0.62 eV off (root mean square), and 0.31 eV too high on average. The difference between two contacts or terminations was 0.66 eV off, which ties with the 0.67 eV of predicting none. Compounds and interface energies are unchecked. That comparison came before terminated faces were made to keep their order, and a rerun of most of those cases was no better. The calculated gap is 5.30 eV, against a measured 5.47 (as quoted by Baumann and Nemanich, Journal of Applied Physics 83, 2072, 1998). So these values are this method's, and aren't known to be a real contact's.", "properties": {}}, "notes": ["the interface energy includes the added atoms' binding, against their own gas or crystal, so it can be negative", "every interface is clean and at 0 K; the search lets the outer 3 to 4 Å of each crystal mix, which for a reactive metal can take up most or all of the contact, as that may be only 11 Å thick", "the search is short and can miss the lowest arrangement, and the barriers have no image lowering or band bending", "the k-mesh is shifted to leave out the zone's centre, so states at a band's very edge aren't sampled; a negative barrier means that the Fermi level lies in the band, and its size is rough", "VASP supplied the band edges' small steps from the k-mesh to the true extrema, and the spin–orbit shift", "each face has one terminating atom for each of its outer atoms, and the search favoured arrangements that keep that layer on it under the contact"], "caution": "Some of these results are doubtful; see the notes after them.", "electron_barrier_eV": 3.43, "hole_barrier_eV": 1.86, "hse06_band_gap_eV": 5.3, "interface_energy_J_per_m2": -2.38, "interface_energy_with_no_reservoir_J_per_m2": -2.38, "values_are": "means over the cells", "cells_without_a_result": 0, "barrier_standard_error_eV": 0.63, "barrier_standard_error_is": "from these cells' scatter", "chemical_potentials_against_the_elements_eV": {"C": 0.0, "In": 0.0}, "cells": [{"contact_face": "(100)", "contact_strains_percent": [3.5, 0.7], "area_angstrom2": 50.7, "formula": "C176In27O16", "electron_barrier_eV": 2.84, "hole_barrier_eV": 2.46, "interface_energy_J_per_m2": -2.47, "rough_electron_barriers_at_the_semiconductors_upper_and_lower_faces_from_the_field_in_its_middle_eV": [2.9, 2.78], "k_mesh": [6, 4, 1], "largest_force_eV_per_angstrom": 0.194, "relaxation_settled": true, "thickest_mixed_layer_angstrom": 0.0, "contact_atoms": 27, "contact_atoms_over_3.6_angstrom_from_the_semiconductors": 20, "structure_from_the_learned_potential": {"lattice_angstrom": [[5.035, 0.0, 0.0], [0.0, 10.071, 0.0], [2.592, -2.467, 36.978]], "species": ["In", "In", "In", "In", "In", "In", "In", "In", "In", "O", "O", "O", "O", "O", "O", "O", "O", "C", "C", "C", "C", "C", "C", "C", "C", "C", "C", "C", "C", "C", "C", "C", "C", "C", "C", "C", "C", "C", "C", "C", "C", "C", "C", "C", "C", "C", "C", "C", "C", "C", "C", "C", "C", "C", "C", "C", "C", "C", "C", "C", "C", "C", "C", "C", "C", "C", "C", "C", "C", "C", "C", "C", "C", "C", "C", "C", "C", "C", "C", "C", "C", "C", "C", "C", "C", "C", "C", "C", "C", "C", "C", "C", "C", "C", "C", "C", "C", "C", "C", "C", "C", "C", "C", "C", "C", "C", "C", "C", "C", "C", "C", "C", "C", "C", "C", "C", "C", "C", "C", "C", "C", "C", "C", "C", "C", "C", "C", "C", "C", "C", "C", "C", "C", "C", "C", "C", "C", "C", "C", "C", "C", "C", "C", "C", "C", "C", "C", "C", "C", "C", "C", "C", "C", "C", "C", "C", "C", "C", "C", "C", "C", "C", "C", "C", "C", "C", "C", "C", "C", "C", "C", "C", "C", "C", "C", "C", "C", "C", "C", "C", "C", "C", "C", "C", "C", "C", "C", "C", "C", "C", "C", "C", "C", "O", "O", "O", "O", "O", "O", "O", "O", "In", "In", "In", "In", "In", "In", "In", "In", "In", "In", "In", "In", "In", "In", "In", "In", "In", "In"], "cartesian_positions_angstrom": [[2.511, 8.31, -15.027], [2.535, 1.303, -15.082], [2.568, 4.748, -14.367], [-0.012, 7.288, -13.398], [0.045, 2.162, -13.405], [0.05, 4.822, -11.664], [2.536, 7.596, -11.591], [2.556, 2.637, -11.532], [0.014, 9.869, -11.547], [3.811, 3.836, -10.19], [1.292, 8.772, -10.189], [1.296, 3.824, -10.165], [3.786, 8.769, -10.166], [2.752, 1.239, -9.737], [0.224, 1.252, -9.732], [2.527, 6.26, -9.67], [0.005, 6.31, -9.678], [4.197, 3.782, -8.894], [0.86, 3.78, -8.882], [1.676, 8.813, -8.89], [3.371, 8.813, -8.882], [3.782, 6.294, -8.835], [1.246, 6.286, -8.834], [3.665, 1.253, -8.811], [1.134, 1.253, -8.811], [1.227, 2.523, -8.029], [3.823, 2.526, -8.031], [1.297, 10.062, -8.021], [3.741, 10.055, -8.017], [3.816, 5.029, -8.013], [1.29, 7.559, -8.02], [3.74, 7.561, -8.015], [1.225, 5.026, -8.0], [2.518, 5.006, -7.143], [2.509, 2.535, -7.159], [5.034, 7.58, -7.145], [5.026, 10.044, -7.145], [5.034, 5.062, -7.08], [5.03, 2.494, -7.098], [2.505, 0.024, -7.081], [2.513, 7.521, -7.09], [2.514, 3.768, -6.25], [5.034, 8.814, -6.241], [5.037, 1.243, -6.228], [2.512, 1.27, -6.222], [2.52, 6.281, -6.222], [0.0, 6.31, -6.221], [5.041, 3.775, -6.216], [2.514, 8.81, -6.218], [1.259, 3.774, -5.343], [3.775, 3.776, -5.349], [1.257, 1.261, -5.341], [1.255, 8.809, -5.34], [3.775, 1.262, -5.346], [3.774, 8.812, -5.344], [3.774, 6.297, -5.336], [1.26, 6.295, -5.338], [1.26, 2.518, -4.451], [3.781, 7.55, -4.448], [1.258, 10.071, -4.453], [3.776, 2.519, -4.452], [1.26, 7.548, -4.443], [3.771, 10.073, -4.457], [3.779, 5.036, -4.456], [1.257, 5.038, -4.456], [2.518, 7.553, -3.561], [2.518, 0.0, -3.561], [2.518, 2.518, -3.561], [2.518, 5.036, -3.561], [0.0, 7.553, -3.561], [0.0, 0.0, -3.561], [0.0, 2.518, -3.561], [5.036, 5.036, -3.561], [2.518, 8.812, -2.67], [2.518, 1.259, -2.67], [2.518, 3.777, -2.67], [2.518, 6.294, -2.67], [0.0, 8.812, -2.67], [0.0, 1.259, -2.67], [5.036, 3.777, -2.67], [5.036, 6.294, -2.67], [3.777, 6.294, -1.78], [3.777, 8.812, -1.78], [3.777, 1.259, -1.78], [3.777, 3.777, -1.78], [1.259, 6.294, -1.78], [1.259, 8.812, -1.78], [1.259, 1.259, -1.78], [1.259, 3.777, -1.78], [3.777, 7.553, -0.89], [3.777, 10.071, -0.89], [3.777, 2.518, -0.89], [3.777, 5.036, -0.89], [1.259, 7.553, -0.89], [1.259, 10.071, -0.89], [1.259, 2.518, -0.89], [1.259, 5.036, -0.89], [0.0, 5.036, 0.0], [0.0, 7.553, 0.0], [0.0, 0.0, 0.0], [0.0, 2.518, 0.0], [2.518, 5.036, 0.0], [2.518, 7.553, 0.0], [2.518, 0.0, 0.0], [2.518, 2.518, 0.0], [0.0, 6.294, 0.89], [0.0, 8.812, 0.89], [0.0, 1.259, 0.89], [5.036, 3.777, 0.89], [2.518, 6.294, 0.89], [2.518, 8.812, 0.89], [2.518, 1.259, 0.89], [2.518, 3.777, 0.89], [1.259, 3.777, 1.78], [1.259, 6.294, 1.78], [1.259, 8.812, 1.78], [1.259, 1.259, 1.78], [3.777, 3.777, 1.78], [3.777, 6.294, 1.78], [3.777, 8.812, 1.78], [3.777, 1.259, 1.78], [1.259, 5.036, 2.67], [1.259, 7.553, 2.67], [1.259, 0.0, 2.67], [1.259, 2.518, 2.67], [3.777, 5.036, 2.67], [3.777, 7.553, 2.67], [3.777, 0.0, 2.67], [3.777, 2.518, 2.67], [2.518, 2.518, 3.561], [2.518, 5.036, 3.561], [2.518, 7.553, 3.561], [2.518, 0.0, 3.561], [5.036, 2.518, 3.561], [5.036, 5.036, 3.561], [5.036, 7.553, 3.561], [0.0, 0.0, 3.561], [2.518, 8.815, 4.441], [2.514, 1.261, 4.447], [2.514, 3.776, 4.449], [2.509, 6.29, 4.445], [5.028, 1.266, 4.455], [-0.004, 3.772, 4.456], [-0.005, 8.813, 4.45], [5.032, 6.29, 4.452], [1.267, 8.818, 5.33], [3.765, 8.813, 5.33], [1.262, 1.266, 5.332], [3.769, 3.775, 5.343], [3.763, 1.266, 5.34], [1.26, 6.298, 5.333], [1.26, 3.784, 5.341], [3.762, 6.29, 5.336], [3.771, 0.002, 6.211], [1.256, 10.076, 6.217], [3.769, 7.558, 6.215], [1.256, 7.555, 6.213], [1.265, 2.523, 6.225], [3.756, 2.53, 6.232], [3.758, 5.028, 6.235], [1.26, 5.034, 6.238], [-0.005, 7.564, 7.087], [5.026, 10.069, 7.085], [-0.01, 5.044, 7.089], [-0.007, 2.52, 7.089], [2.512, 0.011, 7.114], [2.513, 7.542, 7.114], [2.512, 5.018, 7.157], [2.512, 2.537, 7.151], [5.027, 6.33, 7.955], [-0.013, 1.233, 7.955], [-0.009, 3.783, 7.965], [-0.005, 8.817, 7.98], [2.506, 8.813, 7.989], [2.511, 1.29, 8.035], [2.514, 6.264, 8.031], [2.51, 3.77, 8.11], [1.212, 6.293, 8.881], [1.25, 8.812, 8.884], [3.812, 1.261, 8.889], [1.204, 1.264, 8.885], [3.772, 8.816, 8.879], [3.813, 6.3, 8.885], [1.166, 3.78, 8.946], [3.855, 3.782, 8.945], [3.752, 0.013, 9.727], [1.273, 7.548, 9.726], [1.268, 0.011, 9.725], [3.753, 7.547, 9.721], [0.822, 5.062, 9.758], [4.196, 5.064, 9.762], [0.828, 2.493, 9.76], [4.197, 2.502, 9.768], [2.514, 0.043, 10.539], [2.52, 7.533, 10.538], [-0.001, 7.563, 10.562], [0.003, 0.0, 10.575], [1.241, 5.155, 11.046], [3.79, 5.151, 11.061], [1.251, 2.406, 11.051], [3.797, 2.404, 11.073], [2.518, 3.773, 12.071], [0.01, 6.246, 12.475], [0.024, 1.327, 12.484], [2.548, 0.364, 14.143], [2.651, 7.356, 14.117], [1.91, 4.36, 14.731], [5.004, 2.07, 15.771], [0.091, 8.765, 15.72], [4.511, 5.521, 15.997], [2.556, 3.635, 17.612], [2.429, 7.399, 17.457], [2.481, 10.618, 17.306], [5.274, 5.487, 18.914], [4.901, 9.079, 18.832], [5.059, 2.192, 19.155], [2.606, 7.314, 20.555], [2.498, 10.73, 20.597], [2.684, 3.864, 20.715]]}, "structure_relaxed_in_r2scan": {"lattice_angstrom": [[5.035, 0.0, 0.0], [0.0, 10.071, 0.0], [3.125, -2.16, 36.882]], "species": ["In", "In", "In", "In", "In", "In", "In", "In", "In", "O", "O", "O", "O", "O", "O", "O", "O", "C", "C", "C", "C", "C", "C", "C", "C", "C", "C", "C", "C", "C", "C", "C", "C", "C", "C", "C", "C", "C", "C", "C", "C", "C", "C", "C", "C", "C", "C", "C", "C", "C", "C", "C", "C", "C", "C", "C", "C", "C", "C", "C", "C", "C", "C", "C", "C", "C", "C", "C", "C", "C", "C", "C", "C", "C", "C", "C", "C", "C", "C", "C", "C", "C", "C", "C", "C", "C", "C", "C", "C", "C", "C", "C", "C", "C", "C", "C", "C", "C", "C", "C", "C", "C", "C", "C", "C", "C", "C", "C", "C", "C", "C", "C", "C", "C", "C", "C", "C", "C", "C", "C", "C", "C", "C", "C", "C", "C", "C", "C", "C", "C", "C", "C", "C", "C", "C", "C", "C", "C", "C", "C", "C", "C", "C", "C", "C", "C", "C", "C", "C", "C", "C", "C", "C", "C", "C", "C", "C", "C", "C", "C", "C", "C", "C", "C", "C", "C", "C", "C", "C", "C", "C", "C", "C", "C", "C", "C", "C", "C", "C", "C", "C", "C", "C", "C", "C", "C", "C", "C", "C", "C", "C", "C", "C", "O", "O", "O", "O", "O", "O", "O", "O", "In", "In", "In", "In", "In", "In", "In", "In", "In", "In", "In", "In", "In", "In", "In", "In", "In", "In"], "cartesian_positions_angstrom": [[2.395, 7.975, -15.106], [2.384, 0.923, -15.34], [2.212, 4.486, -14.753], [-0.037, 7.175, -13.309], [0.16, 2.078, -13.42], [0.024, 4.667, -11.791], [2.498, 7.638, -11.664], [2.587, 2.628, -11.694], [-0.016, 9.772, -11.685], [3.781, 3.807, -10.18], [1.27, 8.782, -10.172], [1.262, 3.795, -10.179], [3.752, 8.773, -10.173], [2.526, 1.281, -9.687], [0.002, 1.217, -9.688], [2.519, 6.266, -9.686], [0.001, 6.317, -9.677], [4.186, 3.781, -8.902], [0.855, 3.78, -8.902], [1.667, 8.815, -8.891], [3.368, 8.814, -8.889], [3.787, 6.295, -8.843], [1.251, 6.296, -8.843], [3.787, 1.258, -8.844], [1.257, 1.254, -8.852], [1.22, 2.524, -8.03], [3.816, 2.531, -8.027], [1.296, 10.062, -8.021], [3.738, 10.064, -8.02], [3.816, 5.03, -8.019], [1.298, 7.563, -8.015], [3.74, 7.563, -8.016], [1.225, 5.03, -8.019], [2.52, 5.009, -7.153], [2.517, 2.546, -7.161], [5.036, 7.582, -7.151], [5.035, 10.046, -7.155], [5.038, 5.066, -7.088], [5.037, 2.49, -7.096], [2.517, 0.03, -7.088], [2.52, 7.522, -7.086], [2.519, 3.776, -6.248], [5.036, 8.816, -6.247], [5.035, 1.245, -6.23], [2.519, 1.278, -6.229], [2.519, 6.278, -6.227], [0.001, 6.311, -6.226], [5.036, 3.776, -6.225], [2.518, 8.812, -6.221], [1.259, 3.778, -5.346], [3.778, 3.776, -5.344], [1.258, 1.26, -5.341], [1.259, 8.812, -5.343], [3.777, 1.258, -5.34], [3.778, 8.81, -5.344], [3.777, 6.294, -5.339], [1.26, 6.295, -5.339], [1.258, 2.52, -4.453], [3.775, 7.553, -4.451], [1.26, 10.071, -4.452], [3.778, 2.518, -4.452], [1.26, 7.554, -4.45], [3.776, 10.069, -4.452], [3.777, 5.035, -4.452], [1.258, 5.037, -4.452], [2.518, 7.553, -3.561], [2.518, 0.0, -3.561], [2.518, 2.518, -3.561], [2.518, 5.036, -3.561], [0.0, 7.553, -3.561], [0.0, 0.0, -3.561], [0.0, 2.518, -3.561], [5.036, 5.036, -3.561], [2.518, 8.812, -2.67], [2.518, 1.259, -2.67], [2.518, 3.777, -2.67], [2.518, 6.294, -2.67], [0.0, 8.812, -2.67], [0.0, 1.259, -2.67], [5.036, 3.777, -2.67], [5.036, 6.294, -2.67], [3.777, 6.294, -1.78], [3.777, 8.812, -1.78], [3.777, 1.259, -1.78], [3.777, 3.777, -1.78], [1.259, 6.294, -1.78], [1.259, 8.812, -1.78], [1.259, 1.259, -1.78], [1.259, 3.777, -1.78], [3.777, 7.553, -0.89], [3.777, 10.071, -0.89], [3.777, 2.518, -0.89], [3.777, 5.036, -0.89], [1.259, 7.553, -0.89], [1.259, 10.071, -0.89], [1.259, 2.518, -0.89], [1.259, 5.036, -0.89], [0.0, 5.036, 0.0], [0.0, 7.553, 0.0], [0.0, 0.0, 0.0], [0.0, 2.518, 0.0], [2.518, 5.036, 0.0], [2.518, 7.553, 0.0], [2.518, 0.0, 0.0], [2.518, 2.518, 0.0], [0.0, 6.294, 0.89], [0.0, 8.812, 0.89], [0.0, 1.259, 0.89], [5.036, 3.777, 0.89], [2.518, 6.294, 0.89], [2.518, 8.812, 0.89], [2.518, 1.259, 0.89], [2.518, 3.777, 0.89], [1.259, 3.777, 1.78], [1.259, 6.294, 1.78], [1.259, 8.812, 1.78], [1.259, 1.259, 1.78], [3.777, 3.777, 1.78], [3.777, 6.294, 1.78], [3.777, 8.812, 1.78], [3.777, 1.259, 1.78], [1.259, 5.036, 2.67], [1.259, 7.553, 2.67], [1.259, 0.0, 2.67], [1.259, 2.518, 2.67], [3.777, 5.036, 2.67], [3.777, 7.553, 2.67], [3.777, 0.0, 2.67], [3.777, 2.518, 2.67], [2.518, 2.518, 3.561], [2.518, 5.036, 3.561], [2.518, 7.553, 3.561], [2.518, 0.0, 3.561], [5.036, 2.518, 3.561], [5.036, 5.036, 3.561], [5.036, 7.553, 3.561], [0.0, 0.0, 3.561], [2.517, 8.812, 4.444], [2.518, 1.259, 4.449], [2.518, 3.777, 4.452], [2.518, 6.294, 4.45], [5.036, 1.261, 4.453], [-0.0, 3.777, 4.455], [-0.001, 8.812, 4.449], [5.036, 6.291, 4.454], [1.266, 8.811, 5.333], [3.768, 8.812, 5.334], [1.265, 1.263, 5.342], [3.771, 3.776, 5.344], [3.77, 1.262, 5.341], [1.265, 6.291, 5.343], [1.264, 3.777, 5.344], [3.77, 6.292, 5.342], [3.768, -0.002, 6.222], [1.266, 10.068, 6.222], [3.771, 7.555, 6.224], [1.264, 7.555, 6.223], [1.266, 2.522, 6.239], [3.77, 2.521, 6.237], [3.77, 5.032, 6.238], [1.266, 5.032, 6.239], [-0.0, 7.563, 7.095], [5.034, 10.063, 7.09], [-0.0, 5.037, 7.101], [-0.001, 2.513, 7.1], [2.518, 0.009, 7.128], [2.517, 7.543, 7.127], [2.519, 5.025, 7.163], [2.519, 2.532, 7.161], [5.034, 6.327, 7.963], [-0.0, 1.223, 7.963], [-0.001, 3.776, 7.969], [-0.001, 8.815, 7.994], [2.519, 8.81, 8.005], [2.518, 1.289, 8.043], [2.518, 6.267, 8.048], [2.519, 3.778, 8.115], [1.216, 6.289, 8.893], [1.256, 8.81, 8.893], [3.817, 1.265, 8.896], [1.218, 1.264, 8.892], [3.78, 8.81, 8.896], [3.818, 6.288, 8.897], [1.182, 3.778, 8.947], [3.854, 3.777, 8.954], [3.764, 0.01, 9.735], [1.274, 7.54, 9.74], [1.27, 0.009, 9.734], [3.761, 7.54, 9.741], [0.835, 5.054, 9.773], [4.202, 5.052, 9.778], [0.837, 2.501, 9.768], [4.204, 2.501, 9.777], [2.519, 0.034, 10.541], [2.518, 7.518, 10.551], [0.001, 7.542, 10.585], [0.002, 0.007, 10.585], [1.251, 5.134, 11.055], [3.791, 5.138, 11.066], [1.259, 2.415, 11.048], [3.8, 2.412, 11.068], [2.526, 3.768, 12.133], [0.016, 6.159, 12.608], [0.039, 1.364, 12.576], [2.538, 0.296, 14.004], [2.5, 7.352, 14.07], [1.717, 4.082, 14.799], [4.697, 2.036, 15.694], [0.012, 8.845, 15.464], [4.414, 5.668, 15.868], [2.693, 3.688, 17.61], [2.111, 7.322, 17.314], [2.242, 10.615, 17.138], [5.293, 5.265, 18.826], [4.603, 9.094, 18.552], [5.209, 2.11, 18.895], [2.964, 7.128, 20.394], [2.694, 10.753, 20.575], [2.797, 3.825, 20.773]]}}, {"contact_face": "(001)", "contact_strains_percent": [-1.8, -1.8], "area_angstrom2": 50.7, "formula": "C152In28O16", "electron_barrier_eV": 2.77, "hole_barrier_eV": 2.52, "interface_energy_J_per_m2": -2.36, "rough_electron_barriers_at_the_semiconductors_upper_and_lower_faces_from_the_field_in_its_middle_eV": [2.7, 2.85], "k_mesh": [4, 4, 1], "largest_force_eV_per_angstrom": 0.24, "relaxation_settled": true, "thickest_mixed_layer_angstrom": 0.0, "contact_atoms": 28, "contact_atoms_over_3.6_angstrom_from_the_semiconductors": 20, "structure_from_the_learned_potential": {"lattice_angstrom": [[5.035, 5.035, 0.0], [-5.035, 5.035, 0.0], [3.86, 0.369, 34.585]], "species": ["In", "In", "In", "In", "In", "In", "In", "In", "O", "O", "O", "O", "O", "O", "O", "O", "C", "C", "C", "C", "C", "C", "C", "C", "C", "C", "C", "C", "C", "C", "C", "C", "C", "C", "C", "C", "C", "C", "C", "C", "C", "C", "C", "C", "C", "C", "C", "C", "C", "C", "C", "C", "C", "C", "C", "C", "C", "C", "C", "C", "C", "C", "C", "C", "C", "C", "C", "C", "C", "C", "C", "C", "C", "C", "C", "C", "C", "C", "C", "C", "C", "C", "C", "C", "C", "C", "C", "C", "C", "C", "C", "C", "C", "C", "C", "C", "C", "C", "C", "C", "C", "C", "C", "C", "C", "C", "C", "C", "C", "C", "C", "C", "C", "C", "C", "C", "C", "C", "C", "C", "C", "C", "C", "C", "C", "C", "C", "C", "C", "C", "C", "C", "C", "C", "C", "C", "C", "C", "C", "C", "C", "C", "C", "C", "C", "C", "C", "C", "C", "C", "C", "C", "C", "C", "C", "C", "C", "C", "C", "C", "C", "C", "C", "C", "C", "C", "C", "C", "O", "O", "O", "O", "O", "O", "O", "O", "In", "In", "In", "In", "In", "In", "In", "In", "In", "In", "In", "In", "In", "In", "In", "In", "In", "In", "In", "In"], "cartesian_positions_angstrom": [[-3.391, 6.32, -11.983], [3.652, 4.14, -12.059], [-1.076, 3.495, -11.742], [0.933, 6.607, -11.762], [-3.734, 3.973, -9.879], [1.322, 3.932, -9.875], [3.801, 6.196, -9.753], [-1.228, 6.206, -9.699], [-4.978, 5.031, -8.412], [0.043, 4.985, -8.396], [-2.487, 4.999, -8.377], [2.552, 5.007, -8.387], [1.347, 2.52, -7.894], [-1.1, 7.569, -7.905], [1.355, 7.56, -7.912], [-1.193, 2.529, -7.853], [-4.6, 5.042, -7.109], [0.428, 5.03, -7.1], [-2.912, 5.033, -7.091], [0.012, 7.551, -7.062], [2.117, 5.033, -7.102], [2.412, 2.517, -7.027], [2.471, 7.559, -7.043], [-0.045, 2.523, -7.03], [-2.544, 6.28, -6.239], [0.056, 6.283, -6.236], [0.052, 1.252, -6.238], [2.484, 3.789, -6.24], [0.052, 8.824, -6.238], [0.043, 3.787, -6.227], [2.483, 6.284, -6.238], [-2.549, 3.785, -6.223], [-1.253, 6.27, -5.379], [3.775, 3.799, -5.383], [3.778, 6.268, -5.379], [-1.259, 3.81, -5.37], [1.265, 1.284, -5.301], [1.265, 6.321, -5.301], [1.26, 8.789, -5.298], [1.259, 3.759, -5.298], [-1.256, 7.554, -4.48], [-1.261, 2.521, -4.474], [3.779, 5.034, -4.464], [-1.256, 5.04, -4.458], [-3.778, 5.037, -4.434], [1.26, 5.042, -4.435], [1.261, 2.52, -4.42], [1.258, 7.555, -4.415], [0.0, 0.0, -3.561], [0.0, 2.518, -3.561], [-2.518, 2.518, -3.561], [-2.518, 5.036, -3.561], [2.518, 2.518, -3.561], [2.518, 5.036, -3.561], [0.0, 5.036, -3.561], [0.0, 7.553, -3.561], [0.0, 1.259, -2.67], [0.0, 3.777, -2.67], [-2.518, 3.777, -2.67], [-2.518, 6.294, -2.67], [2.518, 3.777, -2.67], [2.518, 6.294, -2.67], [0.0, 6.294, -2.67], [0.0, 8.812, -2.67], [-3.777, 3.777, -1.78], [1.259, 1.259, -1.78], [-1.259, 1.259, -1.78], [-1.259, 3.777, -1.78], [-1.259, 6.294, -1.78], [3.777, 3.777, -1.78], [1.259, 3.777, -1.78], [1.259, 6.294, -1.78], [-3.777, 5.036, -0.89], [1.259, 2.518, -0.89], [-1.259, 2.518, -0.89], [-1.259, 5.036, -0.89], [-1.259, 7.553, -0.89], [3.777, 5.036, -0.89], [1.259, 5.036, -0.89], [1.259, 7.553, -0.89], [-2.518, 2.518, 0.0], [-2.518, 5.036, 0.0], [0.0, 0.0, 0.0], [0.0, 2.518, 0.0], [0.0, 5.036, 0.0], [0.0, 7.553, 0.0], [2.518, 2.518, 0.0], [2.518, 5.036, 0.0], [-2.518, 3.777, 0.89], [-2.518, 6.294, 0.89], [0.0, 1.259, 0.89], [0.0, 3.777, 0.89], [0.0, 6.294, 0.89], [0.0, 8.812, 0.89], [2.518, 3.777, 0.89], [2.518, 6.294, 0.89], [-1.259, 1.259, 1.78], [-1.259, 3.777, 1.78], [-3.777, 3.777, 1.78], [1.259, 1.259, 1.78], [1.259, 3.777, 1.78], [1.259, 6.294, 1.78], [-1.259, 6.294, 1.78], [3.777, 3.777, 1.78], [-1.259, 2.518, 2.67], [-1.259, 5.036, 2.67], [-3.777, 5.036, 2.67], [1.259, 2.518, 2.67], [1.259, 5.036, 2.67], [1.259, 7.553, 2.67], [-1.259, 7.553, 2.67], [3.777, 5.036, 2.67], [0.0, 0.0, 3.561], [0.0, 2.518, 3.561], [-2.518, 2.518, 3.561], [-2.518, 5.036, 3.561], [2.518, 2.518, 3.561], [2.518, 5.036, 3.561], [0.0, 5.036, 3.561], [0.0, 7.553, 3.561], [-0.001, 8.806, 4.448], [-0.005, 1.268, 4.45], [-2.523, 6.302, 4.446], [2.514, 3.77, 4.449], [2.524, 6.297, 4.448], [-0.006, 6.298, 4.449], [-0.001, 3.773, 4.451], [-2.52, 3.771, 4.443], [-1.266, 6.294, 5.335], [-1.26, 8.799, 5.335], [1.253, 1.261, 5.336], [1.259, 8.801, 5.336], [-1.258, 1.271, 5.343], [1.262, 6.299, 5.334], [-1.263, 3.77, 5.335], [1.256, 3.773, 5.341], [3.773, 5.034, 6.194], [-1.256, 5.031, 6.197], [1.259, 5.038, 6.209], [-3.782, 5.034, 6.202], [1.252, 2.518, 6.24], [1.258, 7.552, 6.244], [-1.262, 7.545, 6.248], [-1.259, 2.525, 6.265], [-2.503, 5.036, 7.067], [5.01, 5.037, 7.076], [-0.017, 5.034, 7.074], [2.54, 5.032, 7.077], [0.027, 7.549, 7.148], [2.484, 2.51, 7.144], [2.49, 7.553, 7.162], [0.024, 2.52, 7.167], [-2.531, 6.257, 7.995], [0.009, 8.859, 8.012], [0.01, 6.255, 8.002], [2.502, 3.82, 8.01], [-2.525, 3.833, 8.012], [0.01, 3.835, 8.017], [0.004, 1.23, 8.028], [2.504, 6.265, 8.017], [-1.259, 8.71, 8.776], [3.766, 6.169, 8.813], [-1.265, 6.237, 8.817], [-1.257, 3.775, 8.847], [-3.777, 5.899, 8.875], [1.259, 4.211, 8.891], [-3.784, 4.205, 8.886], [1.258, 5.896, 8.875], [-1.268, 7.633, 9.615], [-1.276, 2.743, 9.722], [-1.249, 5.168, 9.703], [3.779, 5.205, 9.711], [-3.741, 6.339, 10.154], [1.286, 6.326, 10.156], [1.304, 3.843, 10.193], [-3.77, 3.833, 10.186], [0.12, 2.571, 11.474], [0.162, 7.57, 11.542], [-2.667, 5.083, 11.602], [2.42, 5.118, 11.62], [-2.192, 2.667, 13.528], [-2.314, 7.554, 13.406], [1.941, 5.057, 15.095], [0.174, 8.55, 15.048], [0.301, 1.623, 15.172], [-1.198, 5.196, 15.157], [3.767, 5.526, 17.709], [-2.23, 7.599, 17.422], [-3.18, 4.588, 17.597], [0.788, 6.703, 17.608], [-0.194, 3.51, 17.689], [2.902, 7.511, 20.178], [1.805, 4.54, 20.084], [0.975, 1.496, 20.088], [-0.148, 8.667, 20.21], [-1.101, 5.638, 19.988]]}, "structure_relaxed_in_r2scan": {"lattice_angstrom": [[5.035, 5.035, 0.0], [-5.035, 5.035, 0.0], [4.63, 0.918, 35.033]], "species": ["In", "In", "In", "In", "In", "In", "In", "In", "O", "O", "O", "O", "O", "O", "O", "O", "C", "C", "C", "C", "C", "C", "C", "C", "C", "C", "C", "C", "C", "C", "C", "C", "C", "C", "C", "C", "C", "C", "C", "C", "C", "C", "C", "C", "C", "C", "C", "C", "C", "C", "C", "C", "C", "C", "C", "C", "C", "C", "C", "C", "C", "C", "C", "C", "C", "C", "C", "C", "C", "C", "C", "C", "C", "C", "C", "C", "C", "C", "C", "C", "C", "C", "C", "C", "C", "C", "C", "C", "C", "C", "C", "C", "C", "C", "C", "C", "C", "C", "C", "C", "C", "C", "C", "C", "C", "C", "C", "C", "C", "C", "C", "C", "C", "C", "C", "C", "C", "C", "C", "C", "C", "C", "C", "C", "C", "C", "C", "C", "C", "C", "C", "C", "C", "C", "C", "C", "C", "C", "C", "C", "C", "C", "C", "C", "C", "C", "C", "C", "C", "C", "C", "C", "C", "C", "C", "C", "C", "C", "C", "C", "C", "C", "C", "C", "C", "C", "C", "C", "O", "O", "O", "O", "O", "O", "O", "O", "In", "In", "In", "In", "In", "In", "In", "In", "In", "In", "In", "In", "In", "In", "In", "In", "In", "In", "In", "In"], "cartesian_positions_angstrom": [[-3.753, 6.509, -11.908], [3.769, 3.621, -11.821], [-1.236, 3.639, -11.806], [1.277, 6.559, -11.802], [-3.782, 4.057, -9.974], [1.261, 4.042, -9.985], [3.772, 6.138, -9.897], [-1.253, 6.152, -9.865], [-5.032, 5.019, -8.389], [0.004, 5.012, -8.388], [-2.525, 5.017, -8.389], [2.51, 5.018, -8.391], [1.253, 2.517, -7.923], [-1.265, 7.555, -7.876], [1.258, 7.558, -7.917], [-1.262, 2.519, -7.881], [-4.634, 5.04, -7.112], [0.407, 5.038, -7.112], [-2.93, 5.037, -7.112], [0.016, 7.556, -7.063], [2.111, 5.036, -7.112], [2.489, 2.521, -7.063], [2.498, 7.556, -7.061], [0.014, 2.519, -7.062], [-2.564, 6.287, -6.241], [0.031, 6.286, -6.242], [0.036, 1.25, -6.238], [2.475, 3.784, -6.233], [0.033, 8.823, -6.237], [0.032, 3.787, -6.238], [2.474, 6.288, -6.238], [-2.558, 3.787, -6.236], [-1.266, 6.268, -5.38], [3.773, 3.799, -5.376], [3.774, 6.27, -5.379], [-1.263, 3.801, -5.378], [1.255, 1.282, -5.302], [1.25, 6.318, -5.306], [1.254, 8.786, -5.305], [1.252, 3.75, -5.303], [-1.26, 7.55, -4.476], [-1.26, 2.518, -4.478], [3.777, 5.035, -4.466], [-1.259, 5.034, -4.465], [-3.777, 5.033, -4.439], [1.259, 5.035, -4.44], [1.26, 2.517, -4.421], [1.26, 7.553, -4.422], [0.0, 0.0, -3.561], [0.0, 2.518, -3.561], [-2.518, 2.518, -3.561], [-2.518, 5.036, -3.561], [2.518, 2.518, -3.561], [2.518, 5.036, -3.561], [0.0, 5.036, -3.561], [0.0, 7.553, -3.561], [0.0, 1.259, -2.67], [0.0, 3.777, -2.67], [-2.518, 3.777, -2.67], [-2.518, 6.294, -2.67], [2.518, 3.777, -2.67], [2.518, 6.294, -2.67], [0.0, 6.294, -2.67], [0.0, 8.812, -2.67], [-3.777, 3.777, -1.78], [1.259, 1.259, -1.78], [-1.259, 1.259, -1.78], [-1.259, 3.777, -1.78], [-1.259, 6.294, -1.78], [3.777, 3.777, -1.78], [1.259, 3.777, -1.78], [1.259, 6.294, -1.78], [-3.777, 5.036, -0.89], [1.259, 2.518, -0.89], [-1.259, 2.518, -0.89], [-1.259, 5.036, -0.89], [-1.259, 7.553, -0.89], [3.777, 5.036, -0.89], [1.259, 5.036, -0.89], [1.259, 7.553, -0.89], [-2.518, 2.518, 0.0], [-2.518, 5.036, 0.0], [0.0, 0.0, 0.0], [0.0, 2.518, 0.0], [0.0, 5.036, 0.0], [0.0, 7.553, 0.0], [2.518, 2.518, 0.0], [2.518, 5.036, 0.0], [-2.518, 3.777, 0.89], [-2.518, 6.294, 0.89], [0.0, 1.259, 0.89], [0.0, 3.777, 0.89], [0.0, 6.294, 0.89], [0.0, 8.812, 0.89], [2.518, 3.777, 0.89], [2.518, 6.294, 0.89], [-1.259, 1.259, 1.78], [-1.259, 3.777, 1.78], [-3.777, 3.777, 1.78], [1.259, 1.259, 1.78], [1.259, 3.777, 1.78], [1.259, 6.294, 1.78], [-1.259, 6.294, 1.78], [3.777, 3.777, 1.78], [-1.259, 2.518, 2.67], [-1.259, 5.036, 2.67], [-3.777, 5.036, 2.67], [1.259, 2.518, 2.67], [1.259, 5.036, 2.67], [1.259, 7.553, 2.67], [-1.259, 7.553, 2.67], [3.777, 5.036, 2.67], [0.0, 0.0, 3.561], [0.0, 2.518, 3.561], [-2.518, 2.518, 3.561], [-2.518, 5.036, 3.561], [2.518, 2.518, 3.561], [2.518, 5.036, 3.561], [0.0, 5.036, 3.561], [0.0, 7.553, 3.561], [0.001, 8.805, 4.448], [-0.0, 1.266, 4.449], [-2.516, 6.299, 4.45], [2.519, 3.772, 4.449], [2.52, 6.299, 4.449], [0.001, 6.301, 4.448], [0.002, 3.769, 4.449], [-2.517, 3.772, 4.449], [-1.256, 6.301, 5.337], [-1.258, 8.804, 5.337], [1.259, 1.264, 5.34], [1.259, 8.806, 5.339], [-1.258, 1.269, 5.338], [1.26, 6.298, 5.34], [-1.258, 3.77, 5.338], [1.26, 3.773, 5.34], [3.775, 5.037, 6.194], [-1.261, 5.036, 6.198], [1.259, 5.034, 6.218], [-3.776, 5.034, 6.213], [1.262, 2.519, 6.248], [1.26, 7.553, 6.248], [-1.256, 7.552, 6.257], [-1.256, 2.519, 6.26], [-2.494, 5.033, 7.078], [5.01, 5.033, 7.075], [-0.025, 5.038, 7.081], [2.543, 5.036, 7.078], [0.024, 7.551, 7.159], [2.496, 2.514, 7.157], [2.495, 7.552, 7.159], [0.026, 2.519, 7.16], [-2.53, 6.252, 8.013], [0.008, 8.851, 8.013], [0.007, 6.254, 8.021], [2.51, 3.814, 8.012], [-2.527, 3.814, 8.017], [0.011, 3.817, 8.02], [0.005, 1.217, 8.013], [2.509, 6.254, 8.014], [-1.26, 8.832, 8.839], [3.775, 6.276, 8.84], [-1.264, 6.28, 8.839], [-1.258, 3.794, 8.84], [-3.782, 5.879, 8.883], [1.261, 4.191, 8.889], [-3.782, 4.183, 8.889], [1.258, 5.887, 8.891], [-1.276, 7.55, 9.656], [-1.252, 2.511, 9.66], [-1.258, 5.03, 9.696], [3.782, 5.03, 9.7], [-3.744, 6.274, 10.165], [1.274, 6.29, 10.17], [1.292, 3.793, 10.172], [-3.76, 3.784, 10.169], [0.232, 2.511, 11.619], [0.14, 7.55, 11.647], [-2.737, 5.002, 11.742], [2.284, 5.079, 11.771], [-1.876, 2.824, 13.723], [-2.413, 7.281, 13.76], [2.487, 5.071, 15.01], [0.337, 8.187, 14.949], [0.275, 1.241, 15.308], [-0.54, 5.164, 15.001], [3.862, 5.585, 18.009], [-2.066, 7.592, 17.641], [-2.97, 4.612, 17.613], [0.89, 6.67, 17.848], [-0.003, 3.57, 17.763], [3.081, 7.805, 20.398], [1.897, 4.736, 20.512], [1.095, 1.627, 20.313], [0.017, 8.787, 20.338], [-0.99, 5.788, 20.434]]}}, {"contact_face": "(211)", "contact_strains_percent": [6.7, -5.6], "area_angstrom2": 38.0, "formula": "C132In18O12", "electron_barrier_eV": 4.68, "hole_barrier_eV": 0.61, "interface_energy_J_per_m2": -2.3, "k_mesh": [6, 4, 1], "largest_force_eV_per_angstrom": 0.287, "relaxation_settled": true, "thickest_mixed_layer_angstrom": 0.0, "contact_atoms": 18, "contact_atoms_over_3.6_angstrom_from_the_semiconductors": 12, "structure_from_the_learned_potential": {"lattice_angstrom": [[2.518, 5.035, 0.0], [-5.035, 5.035, 0.0], [0.429, 0.574, 34.872]], "species": ["In", "In", "In", "In", "In", "In", "O", "O", "O", "O", "O", "O", "C", "C", "C", "C", "C", "C", "C", "C", "C", "C", "C", "C", "C", "C", "C", "C", "C", "C", "C", "C", "C", "C", "C", "C", "C", "C", "C", "C", "C", "C", "C", "C", "C", "C", "C", "C", "C", "C", "C", "C", "C", "C", "C", "C", "C", "C", "C", "C", "C", "C", "C", "C", "C", "C", "C", "C", "C", "C", "C", "C", "C", "C", "C", "C", "C", "C", "C", "C", "C", "C", "C", "C", "C", "C", "C", "C", "C", "C", "C", "C", "C", "C", "C", "C", "C", "C", "C", "C", "C", "C", "C", "C", "C", "C", "C", "C", "C", "C", "C", "C", "C", "C", "C", "C", "C", "C", "C", "C", "C", "C", "C", "C", "C", "C", "C", "C", "C", "C", "C", "C", "C", "C", "C", "C", "C", "C", "C", "C", "C", "C", "C", "C", "O", "O", "O", "O", "O", "O", "In", "In", "In", "In", "In", "In", "In", "In", "In", "In", "In", "In"], "cartesian_positions_angstrom": [[-0.777, 3.662, -14.834], [0.609, 0.72, -14.728], [-1.241, 7.757, -14.057], [1.432, 5.506, -12.362], [-1.54, 4.891, -12.303], [-3.647, 7.545, -12.148], [-2.498, 9.004, -11.102], [0.006, 3.867, -11.097], [-0.037, 6.284, -11.048], [-2.481, 6.286, -10.994], [-2.557, 3.706, -10.979], [0.01, 1.454, -10.896], [0.001, 5.877, -9.755], [-2.507, 9.288, -9.767], [0.002, 4.204, -9.76], [-2.519, 4.179, -9.738], [-2.523, 5.871, -9.708], [0.011, 0.876, -9.679], [1.262, 3.868, -8.931], [-1.248, 3.854, -8.908], [-1.257, 6.205, -8.898], [-3.774, 3.865, -8.909], [1.255, 6.218, -8.885], [-3.771, 6.216, -8.87], [-1.258, 7.554, -8.091], [-1.258, 2.52, -8.084], [1.266, 2.526, -8.081], [1.253, 5.036, -7.933], [-1.249, 5.025, -7.932], [-3.772, 5.029, -7.922], [-2.511, 7.559, -7.164], [0.002, 2.525, -7.164], [-2.514, 2.521, -7.162], [2.516, 5.035, -7.071], [0.002, 5.033, -7.071], [-2.511, 5.031, -7.069], [-2.517, 8.8, -6.224], [-0.004, 1.273, -6.231], [-2.518, 6.309, -6.228], [-2.516, 3.764, -6.222], [-0.001, 6.308, -6.226], [-0.003, 3.765, -6.225], [-1.261, 6.307, -5.337], [1.258, 3.763, -5.339], [-3.779, 6.306, -5.341], [-1.259, 8.801, -5.335], [-1.258, 3.763, -5.332], [-1.259, 1.269, -5.338], [-1.259, 5.036, -4.453], [1.26, 5.032, -4.453], [-3.777, 5.038, -4.454], [1.259, 2.516, -4.447], [-1.26, 2.514, -4.444], [-1.259, 7.553, -4.445], [0.0, 0.0, -3.561], [0.0, 2.518, -3.561], [0.0, 5.036, -3.561], [0.0, 7.553, -3.561], [-2.518, 5.036, -3.561], [-2.518, 7.553, -3.561], [0.0, 1.259, -2.67], [0.0, 3.777, -2.67], [0.0, 6.294, -2.67], [-2.518, 3.777, -2.67], [-2.518, 6.294, -2.67], [-2.518, 8.812, -2.67], [-1.259, 8.812, -1.78], [-3.777, 6.294, -1.78], [1.259, 3.777, -1.78], [-1.259, 1.259, -1.78], [-1.259, 3.777, -1.78], [-1.259, 6.294, -1.78], [-3.777, 5.036, -0.89], [1.259, 2.518, -0.89], [1.259, 5.036, -0.89], [-1.259, 2.518, -0.89], [-1.259, 5.036, -0.89], [-1.259, 7.553, -0.89], [0.0, 7.553, 0.0], [-2.518, 5.036, 0.0], [-2.518, 7.553, 0.0], [0.0, 0.0, 0.0], [0.0, 2.518, 0.0], [0.0, 5.036, 0.0], [-2.518, 3.777, 0.89], [-2.518, 6.294, 0.89], [-2.518, 8.812, 0.89], [0.0, 1.259, 0.89], [0.0, 3.777, 0.89], [0.0, 6.294, 0.89], [-1.259, 1.259, 1.78], [-1.259, 3.777, 1.78], [-1.259, 6.294, 1.78], [-1.259, 8.812, 1.78], [-3.777, 6.294, 1.78], [1.259, 3.777, 1.78], [-1.259, 2.518, 2.67], [-1.259, 5.036, 2.67], [-1.259, 7.553, 2.67], [-3.777, 5.036, 2.67], [1.259, 2.518, 2.67], [1.259, 5.036, 2.67], [0.0, 0.0, 3.561], [0.0, 2.518, 3.561], [0.0, 5.036, 3.561], [-2.518, 2.518, 3.561], [-2.518, 5.036, 3.561], [-2.518, 7.553, 3.561], [-0.004, 3.764, 4.45], [-2.516, 6.306, 4.447], [0.0, 1.271, 4.451], [-2.517, 8.8, 4.453], [0.0, 6.308, 4.446], [-2.52, 3.763, 4.449], [-3.773, 6.305, 5.336], [-1.258, 6.306, 5.333], [-1.263, 3.763, 5.338], [-1.262, 1.272, 5.335], [1.256, 3.765, 5.339], [-1.258, 8.8, 5.338], [1.261, 5.041, 6.181], [-1.256, 5.038, 6.179], [-3.768, 5.036, 6.182], [-1.258, 7.55, 6.268], [-3.772, 7.547, 6.273], [-1.258, 2.514, 6.273], [0.003, 0.002, 7.029], [-2.505, 5.034, 7.043], [-0.005, 5.039, 7.038], [-0.0, 7.548, 7.192], [0.008, 2.51, 7.198], [-2.519, 7.541, 7.195], [-2.509, 3.852, 7.994], [-2.522, 8.888, 7.98], [0.012, 1.165, 8.017], [0.0, 3.86, 8.007], [-0.0, 6.212, 8.014], [-2.514, 6.199, 8.048], [-3.784, 4.162, 8.772], [1.262, 4.203, 8.821], [1.271, 5.896, 8.838], [-1.248, 5.86, 8.872], [-1.248, 4.184, 8.867], [-3.779, 5.808, 8.88], [-1.256, 8.576, 9.971], [-1.204, 1.349, 10.066], [1.217, 3.809, 10.12], [-1.204, 3.771, 10.148], [-1.254, 6.179, 10.223], [-3.801, 6.064, 10.232], [-2.653, 7.553, 11.194], [0.329, 5.248, 11.453], [-2.7, 4.508, 11.435], [-0.691, 1.492, 13.695], [-2.852, 7.178, 13.971], [-1.43, 4.492, 13.956], [1.05, 4.39, 15.761], [-0.508, 7.481, 15.691], [-4.433, 6.469, 16.85], [-1.864, 4.896, 17.322], [-2.715, 8.677, 18.439], [0.503, 6.776, 18.507]]}, "structure_relaxed_in_r2scan": {"lattice_angstrom": [[2.518, 5.035, 0.0], [-5.035, 5.035, 0.0], [0.526, 0.604, 34.941]], "species": ["In", "In", "In", "In", "In", "In", "O", "O", "O", "O", "O", "O", "C", "C", "C", "C", "C", "C", "C", "C", "C", "C", "C", "C", "C", "C", "C", "C", "C", "C", "C", "C", "C", "C", "C", "C", "C", "C", "C", "C", "C", "C", "C", "C", "C", "C", "C", "C", "C", "C", "C", "C", "C", "C", "C", "C", "C", "C", "C", "C", "C", "C", "C", "C", "C", "C", "C", "C", "C", "C", "C", "C", "C", "C", "C", "C", "C", "C", "C", "C", "C", "C", "C", "C", "C", "C", "C", "C", "C", "C", "C", "C", "C", "C", "C", "C", "C", "C", "C", "C", "C", "C", "C", "C", "C", "C", "C", "C", "C", "C", "C", "C", "C", "C", "C", "C", "C", "C", "C", "C", "C", "C", "C", "C", "C", "C", "C", "C", "C", "C", "C", "C", "C", "C", "C", "C", "C", "C", "C", "C", "C", "C", "C", "C", "O", "O", "O", "O", "O", "O", "In", "In", "In", "In", "In", "In", "In", "In", "In", "In", "In", "In"], "cartesian_positions_angstrom": [[-0.797, 3.894, -14.873], [0.43, 0.864, -14.814], [-1.2, 7.788, -13.953], [1.434, 5.475, -12.36], [-1.521, 4.922, -12.28], [-3.669, 7.518, -12.145], [-2.508, 8.977, -11.102], [0.003, 3.852, -11.096], [-0.043, 6.289, -11.068], [-2.475, 6.302, -10.997], [-2.573, 3.71, -10.993], [0.008, 1.422, -10.919], [0.002, 5.868, -9.765], [-2.512, 9.289, -9.771], [0.0, 4.211, -9.764], [-2.533, 4.196, -9.752], [-2.519, 5.856, -9.714], [0.015, 0.862, -9.685], [1.261, 3.862, -8.93], [-1.258, 3.849, -8.916], [-1.256, 6.21, -8.908], [-3.781, 3.856, -8.911], [1.257, 6.222, -8.897], [-3.766, 6.211, -8.881], [-1.26, 7.554, -8.104], [-1.259, 2.523, -8.1], [1.26, 2.52, -8.101], [1.252, 5.035, -7.932], [-1.254, 5.026, -7.932], [-3.774, 5.026, -7.919], [-2.52, 7.557, -7.171], [0.001, 2.522, -7.166], [-2.517, 2.518, -7.171], [2.515, 5.032, -7.073], [0.0, 5.031, -7.074], [-2.514, 5.028, -7.071], [-2.517, 8.8, -6.228], [-0.0, 1.272, -6.231], [-2.515, 6.305, -6.234], [-2.518, 3.761, -6.232], [-0.0, 6.305, -6.232], [-0.002, 3.763, -6.228], [-1.258, 6.306, -5.339], [1.258, 3.762, -5.338], [-3.774, 6.306, -5.34], [-1.257, 8.798, -5.337], [-1.261, 3.761, -5.338], [-1.259, 1.272, -5.34], [-1.259, 5.034, -4.454], [1.258, 5.035, -4.456], [-3.777, 5.034, -4.454], [1.257, 2.518, -4.446], [-1.258, 2.517, -4.445], [-1.259, 7.552, -4.445], [0.0, 0.0, -3.561], [0.0, 2.518, -3.561], [0.0, 5.036, -3.561], [0.0, 7.553, -3.561], [-2.518, 5.036, -3.561], [-2.518, 7.553, -3.561], [0.0, 1.259, -2.67], [0.0, 3.777, -2.67], [0.0, 6.294, -2.67], [-2.518, 3.777, -2.67], [-2.518, 6.294, -2.67], [-2.518, 8.812, -2.67], [-1.259, 8.812, -1.78], [-3.777, 6.294, -1.78], [1.259, 3.777, -1.78], [-1.259, 1.259, -1.78], [-1.259, 3.777, -1.78], [-1.259, 6.294, -1.78], [-3.777, 5.036, -0.89], [1.259, 2.518, -0.89], [1.259, 5.036, -0.89], [-1.259, 2.518, -0.89], [-1.259, 5.036, -0.89], [-1.259, 7.553, -0.89], [0.0, 7.553, 0.0], [-2.518, 5.036, 0.0], [-2.518, 7.553, 0.0], [0.0, 0.0, 0.0], [0.0, 2.518, 0.0], [0.0, 5.036, 0.0], [-2.518, 3.777, 0.89], [-2.518, 6.294, 0.89], [-2.518, 8.812, 0.89], [0.0, 1.259, 0.89], [0.0, 3.777, 0.89], [0.0, 6.294, 0.89], [-1.259, 1.259, 1.78], [-1.259, 3.777, 1.78], [-1.259, 6.294, 1.78], [-1.259, 8.812, 1.78], [-3.777, 6.294, 1.78], [1.259, 3.777, 1.78], [-1.259, 2.518, 2.67], [-1.259, 5.036, 2.67], [-1.259, 7.553, 2.67], [-3.777, 5.036, 2.67], [1.259, 2.518, 2.67], [1.259, 5.036, 2.67], [0.0, 0.0, 3.561], [0.0, 2.518, 3.561], [0.0, 5.036, 3.561], [-2.518, 2.518, 3.561], [-2.518, 5.036, 3.561], [-2.518, 7.553, 3.561], [0.0, 3.766, 4.451], [-2.521, 6.308, 4.449], [-0.001, 1.27, 4.449], [-2.519, 8.8, 4.454], [0.0, 6.307, 4.448], [-2.516, 3.764, 4.447], [-3.778, 6.303, 5.341], [-1.259, 6.306, 5.338], [-1.26, 3.767, 5.343], [-1.262, 1.272, 5.34], [1.256, 3.763, 5.346], [-1.254, 8.801, 5.341], [1.254, 5.041, 6.182], [-1.262, 5.042, 6.185], [-3.774, 5.037, 6.186], [-1.263, 7.55, 6.277], [-3.774, 7.547, 6.278], [-1.259, 2.516, 6.28], [-0.004, 0.006, 7.033], [-2.51, 5.038, 7.048], [-0.008, 5.04, 7.043], [0.001, 7.55, 7.208], [0.006, 2.518, 7.211], [-2.525, 7.551, 7.21], [-2.51, 3.852, 8.011], [-2.526, 8.891, 7.993], [0.001, 1.182, 8.021], [-0.003, 3.857, 8.023], [-0.004, 6.222, 8.022], [-2.517, 6.214, 8.042], [-3.789, 4.176, 8.79], [1.259, 4.213, 8.822], [1.27, 5.878, 8.855], [-1.257, 5.858, 8.87], [-1.253, 4.199, 8.884], [-3.783, 5.817, 8.877], [-1.262, 8.638, 10.017], [-1.214, 1.326, 10.086], [1.209, 3.776, 10.111], [-1.213, 3.786, 10.186], [-1.251, 6.217, 10.206], [-3.799, 6.115, 10.214], [-2.631, 7.576, 11.201], [0.265, 5.169, 11.407], [-2.72, 4.557, 11.479], [-0.78, 1.206, 13.689], [-2.972, 7.1, 13.947], [-1.399, 4.295, 14.046], [1.102, 4.241, 15.884], [-0.562, 7.305, 15.662], [-4.334, 6.333, 16.767], [-1.743, 4.927, 17.345], [-2.612, 8.826, 18.608], [0.655, 7.017, 18.511]]}}], "notes_on_the_results": {"notes": ["in cell 3 the thin contact has sheared, changed its structure or lost its order, as most atoms in its middle have left its crystal's sites, and the interface energy includes what that gained", "the learned potential has this contact's own cell up to 4% from r²SCAN's, so its choice of cells, and the strain energy that the interface energy rests on, are less sure"]}, "run_times": ["structure search with the learned potential PET-MAD, 3 runs (162 to 219 atoms): 1,219 to 1,736 s each on 16 vCPUs (AMD EPYC).", "r²SCAN relaxation in our DFT code, 3 runs (162 to 219 atoms): 263 to 713 s each on 16 vCPUs (AMD EPYC, Intel Xeon).", "r²SCAN single point in our DFT code, 3 runs (162 to 219 atoms): 252 to 917 s each on 16 vCPUs (AMD EPYC, Intel Xeon)."]}